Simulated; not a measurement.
{"formula": "Y6ZnAl5", "space_group": "Cmmm", "property": "plasma frequency and Fermi velocity", "method": {"name": "r²SCAN", "program": "The DFT code and BoltzTraP2 26.3.1", "known_error": "In our tests on 28 metals, its plasma frequencies missed the measured ones by 13% in the median and were mostly too high, most of all in the magnets Fe and FeSn, at 1.7 and 2.6 times the measured."}, "notes": ["BoltzTraP2 interpolated the bands from 2290 irreducible k-points. The sums over the Fermi surface are at 300 K, without spin–orbit coupling. The plasma frequency is Drude's, unscreened. All electrons are taken to have one mean free path λ, which isn't calculated. Correlations that make electrons heavier are left out."], "structure": {"cell": {"a": 5.089, "b": 15.275, "c": 7.188}, "sites": [["Y", "4k", 0, 0, 0.2466], ["Y", "8n", 0, 0.335, 0.2483], ["Zn", "2b", 0.5, 0, 0], ["Al", "2c", 0.5, 0, 0.5], ["Al", "4i", 0, 0.1665, 0], ["Al", "4j", 0, 0.1675, 0.5]], "relaxed_in": "r²SCAN", "starting_structure": "a calculated one from the Alexandria database"}, "values": {"plasma_frequency_eV": 3.32, "rms_fermi_velocity_1e5_m_per_s": 5.26, "resistivity_times_mean_free_path_1e-16_ohm_m2": 25.0, "lowest_plasma_frequency_eV": 3.08, "highest_plasma_frequency_eV": 3.48, "resistivity_times_mean_free_path_along_best_axis_1e-16_ohm_m2": 23.6, "resistivity_times_mean_free_path_along_worst_axis_1e-16_ohm_m2": 28.1}, "ground_state": {"method": "r²SCAN", "program": "dft", "energy_above_hull_meV_per_atom": 23, "magnetic_order": "none"}, "notes_on_the_results": {"notes": ["The plasma frequency is 3.48 eV along b, 3.38 along c and 3.08 along a, with a root mean square of 3.32. On their own k-mesh, these sums have 0.35 states per eV and atom at the Fermi level.", "The resistivity times λ is 23.6 × 10⁻¹⁶ Ω m² along b, 23.8 along c and 28.1 along a, with a harmonic mean of 25.0."]}, "run_times": {"this_property": ["r²SCAN single point with band energies, 10 runs (12 atoms, 160 k-points): from 8 s (bands at 60 k-points) to 32 s (bands at 847 k-points) on 16 vCPUs (AMD EPYC), summing to 3.2 min.", "BoltzTraP2, band interpolation and Boltzmann transport, 5 runs (12 atoms, 6 bands): from 5 s (60 irreducible k-points) to 35 s (2,290 irreducible k-points) on 4 vCPUs (AMD EPYC), summing to 60 s.", "Together these used 56 vCPU-minutes."]}}